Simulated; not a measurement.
{"formula": "ScF3", "space_group": "Pm-3m", "property": "the elastic constants, and the bulk, shear and Young's moduli", "method": {"name": "small strains, starting from the crystal as relaxed in rVV10", "program": "VASP 6.6.1", "run_in": "rVV10", "as_run": ["VASP strained the relaxed crystal, in rVV10."], "in_general": "The cell is strained slightly along each independent direction, its atoms are relaxed, and the elastic constants are read from the stresses, in the ground state's own method and magnetic order. The moduli are Hill's means for a dense polycrystal at 0 K. They say how a perfect crystal gives at first, and nothing of when it yields or breaks. Our DFT code, VASP or ABINIT gives the forces and stresses, and our own scripts fit the constants to them. Outside our DFT code they also relax the atoms, and they correct VASP's stress for its cutoff."}, "notes": ["VASP strained the relaxed crystal, in rVV10."], "caution": "Some of these results are doubtful; see the notes after them.", "values": {"bulk_modulus_in_GPa": 93, "shear_modulus_in_GPa": 42, "Young's_modulus_in_GPa": 108}, "structure": {"cell": {"a": 4.062}, "sites": [["Sc", "1a", 0, 0, 0], ["F", "3d", 0.5, 0, 0]], "relaxed_in": "rVV10", "starting_structure": "a measured one from the Crystallography Open Database"}, "notes_on_the_results": {"notes": ["Elastic constants in GPa (atoms relaxed under strains of about 1%): C₁₁ = 243, C₁₂ = 17.6, C₄₄ = 18.1.", "A polycrystal, by Hill's mean: bulk modulus 92.6 GPa, shear modulus 41.5 GPa, Young's modulus 108 GPa, Poisson's ratio 0.30. The crystal is so anisotropic that the mean is only a rough guide, since Reuss's and Voigt's bounds put the shear modulus between 27.2 and 55.9 GPa."]}, "run_times": {"this_calculation": ["The learned potential PET-OMat, finite-difference Hessian to precondition DFT's relaxation, 2 runs (4 atoms): 1 s each on 4 vCPUs (Intel Xeon).", "VASP, rVV10 relaxation in a fixed cell for the elastic constants, 2 runs (4 atoms, 256 k-points, 1 step): 26 to 30 s each on 16 vCPUs.", "Together these used 15 vCPU-minutes."]}}